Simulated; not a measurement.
{"formula": "LaPd2Al2", "space_group": "P4/nmm", "property": "phonon-limited electrical resistivity", "method": {"name": "Harmonic phonons and their coupling to the electrons by linear response in r²SCAN, without spin–orbit coupling, and then the Boltzmann equation, whose result our own script scales to the converged plasma energy", "program": "dft", "known_error": "In our tests it gave 0.35 to 1.6 times the measured resistivities of 37 compounds, and typically 0.85 times."}, "notes": ["The mesh of phonons stands for a supercell 13 Å wide. The electrons' smearing of 0.4 eV, with which the phonons were calculated, can hide a weak charge-density wave. For the sums over the Fermi surface, the phonons and their coupling were interpolated onto a much denser mesh.", "The resistivity that is given without an axis is the inverse of the conductivity's mean over directions, the mean free path is a mean too, and the plasma energy a root mean square.", "Spin fluctuations are left out, and if they are strong here they would add to the resistivity.", "In our tests on 20 superconductors, λ in r²SCAN was typically 1.5 times the value inferred from experiment."], "caution": "Some of these results are doubtful; see the notes after them.", "values": {"resistivity_300K_microohm_cm": 54, "resistivity_by_axis_300K_microohm_cm": {"a": 42, "c": 120}, "resistivity_rise_300K_percent_per_K": 0.35, "resistivity_77K_microohm_cm": 11, "resistivity_of_8nm_wire_along_best_of_three_axes_300K_microohm_cm": 53, "current_weighted_mean_free_path_300K_nm": 2.9, "drude_lifetime_300K_fs": 4.8, "electronic_thermal_conductivity_by_wiedemann_franz_300K_W_per_m_K": 14, "plasma_energy_eV": 4.3, "plasma_energy_by_axis_eV": {"a": 4.9, "c": 2.7}, "root_mean_square_fermi_speed_1e6_m_per_s": 0.43, "states_of_both_spins_at_fermi_level_per_eV_per_atom": 0.77, "electron_phonon_coupling_lambda": 1.05, "transport_electron_phonon_coupling": 1.0, "phonon_energy_below_which_half_of_the_transport_coupling_lies_meV": 9.0, "phonon_energy_below_which_half_of_the_resistivity_at_77K_lies_meV": 7.9}, "structure": {"origin_choice": 2, "cell": {"a": 4.424, "c": 10.077}, "sites": [["La", "2c", 0.25, 0.25, 0.2478], ["Pd", "2a", 0.75, 0.25, 0], ["Pd", "2c", 0.25, 0.25, 0.6295], ["Al", "2b", 0.75, 0.25, 0.5], ["Al", "2c", 0.25, 0.25, 0.8795]], "relaxed_in": "r²SCAN", "starting_structure": "a calculated one from the Materials Project"}, "ground_state": {"method": "r²SCAN", "program": "dft", "energy_above_hull_meV_per_atom": 0, "magnetic_order": "none"}, "notes_on_the_results": {"notes": ["The density of states is averaged over much less than 0.1 eV, and a mean over that range differs from it.", "In μΩ cm, the resistivity is 1207 times the transport coupling, λ_tr, over the square of the plasma energy in eV, times 0.97 for how fully 300 K excites the phonons, and times 0.86 for the rest: the current favours the states that scatter least, and the bands change within kT of the Fermi level. The rise with temperature and the value at 77 K are by Ziman's formula, which at 77 K lay 10 to 80% above the full Boltzmann equation in our tests.", "The mean free path is so short that a real crystal's resistivity would begin to saturate, below the value given. The wire is a square one along a, the best of three directions at right angles, whose walls scatter every electron diffusely. Wires in other directions may differ: in our two tests on cubic metals, they gave up to 7% more in NiAl, and about twice as much in ReO₃.", "The mean free path isn't scaled to the converged plasma energy, and its convergence with the mesh for the Fermi surface wasn't checked. With an eighth of the points on the mesh for the Fermi surface, the resistivity comes out within 1%, and the wire's differs by under 1%. The density of states on the mesh for the Fermi surface is 7% above the converged one, so λ is probably about as much too high. The figure that is given for the states at the Fermi level is the converged one, and not the mesh's. There were 2 runs, in which the phonons' mesh, the k-points and the Fermi surface's mesh stood for supercells of the following widths. At 13, 38 and 100 Å, the Fermi surface wasn't well resolved, and λ was 1.05. The run at 13, 38 and 150 Å gave this result. The phonons' own mesh wasn't refined. At q = (0, 0, 0.5), q = (0.5, 0, 0.5) and q = (0.5, 0.5, 0.5) in the reciprocal axes of the cell that is given, where a distortion would double the primitive cell, the phonons are merely interpolated, so an instability there could be missed."]}, "run_times": {"this_property": ["r²SCAN single point, 2 runs (10 atoms): 7 s (75 k-points) and 15 s (432 k-points) on 4 vCPUs (AMD EPYC).", "r²SCAN relaxation (10 atoms, 196 k-points, 2 steps): 8 s on 16 vCPUs (AMD EPYC).", "r²SCAN DFPT electron–phonon coupling with its ground state, Boltzmann resistivity and Eliashberg equations, 2 runs (10 atoms, 216 k-points, 8-point q-mesh): 41 min (4,096-point fine k- and q-mesh) and 1.8 h (13,824-point fine k- and q-mesh) on 60 vCPUs (Intel Xeon).", "Together these used 149 vCPU-hours."]}}